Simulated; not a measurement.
{"formula": "Mg4Se3S", "space_group": "Pmn2_1", "property": "point defect", "of": {"defect": "interstitial Se"}, "method": {"name": "r²SCAN+rVV10 supercell at one k-point, searched from several starting structures in PBEsol, corrected for its size, and set against HSE06's band edges", "program": "VASP 6.6.1, with our DFT code for the band edges and the permittivity, and pydefect 0.10.1 for the correction", "known_error": "This sort of defect wasn't checked systematically, but donors' levels deeper than 0.1 eV were 0.4 eV from measured ones on average, and anion vacancies' 0.6 eV; formation energies were 0.5 eV off for Schottky and Frenkel pairs, nearly all in halides, and a like calculation of neutral oxygen vacancies was 0.8 eV off."}, "notes": ["Charges from +4 to −2 were calculated, in a supercell of 48 atoms whose images lie 9.8 Å apart. There, at one mean-value k-point, away from Γ, VASP relaxed 33 defect structures with PBEsol, and then, with r²SCAN+rVV10, the best at each charge that the defect held. A relaxation stops, often at its first step in the second functional, once it is predicted to gain under 4 meV more in the first or 8 meV in the second, and that gain is counted. One that runs out of steps may have up to 50 meV left. The size correction (after Kumagai and Oba) uses a static permittivity of 6.4 to 7.0 by axis.", "Each charge's spin was chosen in PBEsol, at a k-point that splits degenerate levels, so a higher one may be the true one. Only its likeliest places were calculated, so a lower one may have been missed. Only the nearest neighbours are listed, so longer bonds may be left out.", "The remaining notes are on the crystal's structure and ground state.", "The gap in r²SCAN+rVV10 is typically 20 to 30% too narrow, by our tests."], "caution": "Some of these results are doubtful; see the notes after them.", "values": {"stable_charges": null, "transition_levels": null, "formation_energy_with_fermi_level_at_valence_band_top_eV": null, "formation_energy_with_fermi_level_in_mid_gap_eV": null}, "structure": {"cell": {"a": 8.323, "b": 7.207, "c": 6.699}, "sites": [["Mg", "2a", 0, 0.1541, 0], ["Mg", "2a", 0, 0.8302, 0.4823], ["Mg", "4b", 0.2429, 0.6712, 0.0006], ["Se", "2a", 0, 0.163, 0.6161], ["Se", "4b", 0.2492, 0.3322, 0.1167], ["S", "2a", 0, 0.8316, 0.1162]], "relaxed_in": "r²SCAN+rVV10", "starting_structure": "a calculated one from the Alexandria database"}, "ground_state": {"method": "r²SCAN+rVV10", "program": "our DFT code", "energy_above_hull_meV_per_atom": 29, "magnetic_order": "none"}, "notes_on_the_results": {"notes": ["The band edges are HSE06's, by our DFT code, 3.9 eV apart. Aligned by the mean electrostatic potential, HSE06's valence-band top lies 0.36 eV below r²SCAN+rVV10's, and its conduction-band bottom 0.03 eV above r²SCAN+rVV10's, whose gap is 3.47 eV with the supercell's settings. Unless it is said below, a deep level stays put while those edges move, so its depth changes by that edge's shift.", "The defect's levels aren't settled, since at a charge of +4 and +3 the whole cell rearranged. Started from the same rearrangement, the perfect supercell gains nothing that matters in PBEsol, so the rearrangement is the defect's own, and reaches too far for this cell.", "The study goes on without counting those runs of the defect, so none of the numbers below is settled. That leaves no calculated state at a charge of +4 and +3, though one there may be stable. It may lie far lower, so any formation energy below may be far too high, and any charge beyond those that were calculated is a guess. As the Fermi level rises through the gap, the defect's charge goes from +2 to +1, then 0, then −2. (+2/+1) lies 0.57 eV above the valence-band top and 3.30 eV below the conduction-band bottom. (+1/0) lies 0.78 eV above the valence-band top and 3.08 eV below the conduction-band bottom. (0/−2) lies 2.97 eV above the valence-band top and 0.89 eV below the conduction-band bottom. It takes more than one electron at once (negative U), and there the charge −1 lies 0.39 eV higher.", "At a charge of −2, it has 6 Mg at 2.63 to 2.68 Å, 1 S at 3.09 Å and 2 Se at 3.11 to 3.15 Å, and 2 Se atoms have moved 0.6 to 0.7 Å away from it. At a charge of 0, it has 1 Se at 2.41 Å and 3 Mg at 2.50 to 2.69 Å, and one Se atom has moved 1.3 Å away from it. At a charge of +1, with one unpaired electron and 50% of the atoms' spin on one Se, it has 1 Se at 2.34 Å and 1 Mg at 2.57 Å, and one Se atom has moved 1.1 Å away from it. At a charge of +2, it has 2 Se at 2.40 to 2.57 Å and 1 Mg at 2.55 Å, and one Mg atom has moved 1.5 Å away from it.", "Formation energy, not settled: 1.46 eV with the Fermi level in mid-gap (0.11 eV at the valence-band top and −0.31 eV at the conduction-band bottom), under the conditions of growth that favour the defect most, with a chemical potential, counted from the element at 0 K, of −0.07 eV for Se, in equilibrium with solid MgS from the Materials Project and solid MgSe₂ from the Materials Project. Under the conditions that favour it least, it costs 2.88 eV more. Where the energy is below zero, the defect would form until it had moved the Fermi level. These energies put the crystal 29 meV per atom above its competing phases of other formulas, which is within the functional's error, so it is taken as level with them, which narrows the chemical potentials' range or fixes them.", "At a charge of −2 the defect can capture a hole from the valence-band top, which frees 2.59 eV. Its luminescence isn't settled, since its levels aren't, so these numbers are only for information. The atoms then move, by 4.0 amu^½ Å in mass-weighted distance, and give 0.68 eV to phonons, so the emission peaks at 1.91 eV. Of that relaxation, 0.15 eV is the correction for the cell's size, mostly for the ions' polarisation beyond it. The motion and its forces are only those within the cell. By the forces that set off that motion, the phonons' mean energy is 28 meV, and so the Huang–Rhys factor is 25. That makes the band 0.32 eV wide at half its height in the cold, and 0.46 eV at 300 K. The two states' parabolas cross 1.3 eV up, which is the classical barrier to capture without light. Any error in HSE06's gap passes into these energies. This capture is at the level (−1/−2), 2.59 eV above the valence-band top and 1.27 eV below the conduction-band bottom. That isn't among the levels above, since the state at a charge of −1 misses being stable by 0.39 eV where it comes nearest. In that state, with one unpaired electron and 77% of the atoms' spin on two Se, it has 6 Mg at 2.63 to 2.88 Å, 2 Se at 2.81 to 3.13 Å and 1 S at 3.13 Å.", "At a charge of +4 and +3 at least one starting structure didn't settle, or rearranged the whole cell, and is left out.", "These further numbers aren't settled. States at a charge of +4 and +3 aren't counted, since the whole cell rearranged. If they are counted, then by r²SCAN+rVV10's own states, at +4, +3, +2, +1, 0, −1 and −2, the uncounted state at a charge of +4 misses being stable by 0.53 eV, and the uncounted state at a charge of +3 misses being stable by 0.21 eV.", "The remaining notes are on the crystal's structure and ground state.", "Learned potentials relaxed some other structures of this formula and put them higher, and DFT didn't calculate them, so one may still be lower."]}, "run_times": {"this_property": ["Our DFT code, r²SCAN single point, 2 runs (16 atoms): 16 s (24 k-points) and 39 s (96 k-points) on 4 vCPUs (AMD EPYC).", "Our DFT code, r²SCAN single point with band energies (16 atoms, 24 k-points, bands at 72 k-points): 21 s on 16 vCPUs (AMD EPYC).", "Our DFT code, r²SCAN single point with band energies, 3 runs (16 atoms): from 16 s (24 k-points, bands at 5 k-points) to 25 s (54 k-points, bands at 4 k-points) on 4 vCPUs (AMD EPYC), summing to 60 s.", "Our DFT code, HSE06 single point (16 atoms, 3×3×3 k-mesh): 69 s on 16 vCPUs (AMD EPYC).", "Our DFT code, r²SCAN DFPT Γ-point phonons, permittivity and Born charges with their ground state (16 atoms, 24 k-points, further k-points of its own for the field's response): 83 s on 16 vCPUs (AMD EPYC).", "pydefect, finite-size charge corrections, 34 runs: 2 to 4 s each on 4 vCPUs, summing to 81 s.", "Its runs, timed or not, include those on the perfect crystal, and any on an element, but not those behind its hull of competing phases."]}}